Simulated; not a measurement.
{"formula": "WRu2Pt4", "space_group": "C2/m", "property": "plasma frequency and Fermi velocity", "method": {"name": "r²SCAN", "program": "The DFT code and BoltzTraP2 26.3.1", "known_error": "In our tests on 28 metals, its plasma frequencies missed the measured ones by 13% in the median and were mostly too high, most of all in the magnets Fe and FeSn, at 1.7 and 2.6 times the measured."}, "notes": ["BoltzTraP2 interpolated the bands from 3958 irreducible k-points. The sums over the Fermi surface are at 300 K, without spin–orbit coupling. The plasma frequency is Drude's, unscreened. All electrons are taken to have one mean free path λ, which isn't calculated. Correlations that make electrons heavier are left out."], "values": {"plasma_frequency_eV": 4.8, "rms_fermi_velocity_1e5_m_per_s": 3.68, "resistivity_times_mean_free_path_1e-16_ohm_m2": 8.7, "lowest_plasma_frequency_eV": 4.39, "highest_plasma_frequency_eV": 5.18, "resistivity_times_mean_free_path_along_best_axis_1e-16_ohm_m2": 7.5, "resistivity_times_mean_free_path_along_worst_axis_1e-16_ohm_m2": 10.3}, "structure": {"cell": {"a": 8.635, "b": 3.888, "c": 6.242, "beta": 98.96}, "sites": [["W", "2a", 0, 0, 0], ["Ru", "4i", 0.2882, 0, 0.8693], ["Pt", "4i", 0.1468, 0, 0.4207], ["Pt", "4i", 0.4334, 0, 0.2762]], "relaxed_in": "r²SCAN", "starting_structure": "a calculated one from the Alexandria database"}, "ground_state": {"method": "r²SCAN", "program": "dft", "energy_above_hull_meV_per_atom": 64, "magnetic_order": "none"}, "notes_on_the_results": {"notes": ["The plasma frequency is 5.18 eV at 4° from the normal to the bc plane, 4.81 along b and 4.39 at 4° from c, with a root mean square of 4.80. On their own k-mesh, these sums have 0.96 states per eV and atom at the Fermi level.", "The resistivity times λ is 7.50 × 10⁻¹⁶ Ω m² normal to the bc plane, 8.76 along b and 10.3 along c, with a harmonic mean of 8.70."]}, "run_times": {"this_property": ["r²SCAN single point with band energies, 10 runs (7 atoms, 480 k-points): from 7 s (bands at 216 k-points) to 16 s (bands at 1,319 k-points) on 16 vCPUs (AMD EPYC), summing to 2.1 min.", "BoltzTraP2, band interpolation and Boltzmann transport, 3 runs (7 atoms, 7 bands): from 5 s (216 irreducible k-points) to 13 s (1,513 irreducible k-points) on 4 vCPUs (AMD EPYC), summing to 25 s.", "BoltzTraP2, band interpolation and Boltzmann transport (7 atoms, 7 bands, 3,958 irreducible k-points): 43 s on 32 vCPUs (AMD EPYC).", "Together these used 59 vCPU-minutes."]}}